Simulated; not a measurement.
{"formula": "Rb2AgBi", "space_group": "Cmcm", "property": "band gap under pressure", "method": {"name": "r²SCAN+rVV10, from cells of slightly less and more volume with the shape and atoms relaxed, at 0 K", "program": "dft", "known_error": "In our tests of r²SCAN on nine mostly stiff crystals without moments, the gap's dE/d ln V was on average 1.0 eV from the measured one and its dE/dP 7 meV per GPa, though a soft crystal's error per GPa can be many times that."}, "notes": ["The slopes leave out spin–orbit coupling, which can change them.", "The remaining notes are on the crystal's structure and ground state.", "The gap in r²SCAN+rVV10 is typically 20 to 30% too narrow, by our tests.", "With spin–orbit coupling a gap in r²SCAN+rVV10 is usually too narrow, so it needn't be nearer the real one than the gap without."], "caution": "Some of these results are doubtful; see the notes after them.", "values": {"gap_slope_with_pressure_meV_per_GPa": null, "gap_slope_with_log_volume_eV": null, "least_direct_gap_slope_with_log_volume_eV": -2.73, "hydrostatic_bulk_modulus_GPa": 16.9}, "structure": {"cell": {"a": 11.047, "b": 8.486, "c": 6.56}, "sites": [["Rb", "8g", 0.1706, 0.3453, 0.25], ["Ag", "4a", 0, 0, 0], ["Bi", "4c", 0, 0.7367, 0.25]], "relaxed_in": "r²SCAN+rVV10", "starting_structure": "a calculated one, made by putting other elements into a structure from the Materials Project or the Crystallography Open Database and relaxing it with the learned potential PET-OMat"}, "ground_state": {"method": "r²SCAN+rVV10", "program": "dft", "energy_above_hull_meV_per_atom": 0, "band_gap_eV": 1.14, "band_gap_with_spin_orbit_eV": 0.89, "magnetic_order": "none"}, "notes_on_the_results": {"notes": ["With 2% less and more volume (steps of 0.02 in ln V), and the shape and atoms relaxed, the pressure changes by +0.35 and −0.32 GPa, which is a bulk modulus of 16.9 GPa. Each 1% of volume changes a by 0.36%, b by 0.19% and c by 0.46%.", "The r²SCAN+rVV10 gap changes by +51 meV when squeezed and by −64 meV when stretched. Those make no single slope, as the top of the valence bands moves to another k-point when stretched. The squeezed side alone gives a dE/d ln V of −2.57 eV and the stretched side −3.20, and neither counts as a result.", "The least direct gap changes by +55 meV when squeezed and by −54 meV when stretched, so its dE/d ln V is −2.73 eV and its dE/dP is 161.9 meV per GPa."]}, "run_times": {"this_property": ["r²SCAN+rVV10 relaxation in a fixed cell, 8 runs (8 atoms, 144 k-points): from 7 s (1 step) to 20 s (4 steps) on 16 vCPUs (Intel Xeon), summing to 98 s.", "r²SCAN+rVV10 single point with band energies, 3 runs (8 atoms, 36 k-points): from 22 s (bands at 41 k-points) to 23 s (bands at 40 k-points) on 4 vCPUs (Intel Xeon), summing to 67 s.", "Together these used 31 vCPU-minutes."]}}